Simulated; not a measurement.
{"formula": "Hf2RhPt", "space_group": "Cmcm", "property": "relaxed structure and formation energy", "method": {"name": "r²SCAN", "program": "dft", "known_error": "On alloys and other crystals with few anions or none in our tests, it missed measured formation enthalpies by 0.05 eV per atom and volumes by 1.5% on average. Its competing phases and elements may have used any of our builds. Put on one zero, their energies agreed within 0.13 meV per atom in nine of ten, but about one magnetic run in fifty ended in another state."}, "notes": ["A learned potential took the relaxation's first steps, and DFT finished it. No distortion of lower symmetry was looked for, except any that an order of spins or orbitals brings, so the crystal may be unstable against one.", "The values with spin–orbit coupling rest on a further run, with no atom moved. All the others leave it out.", "The hull is built from a list of measured and predicted phases of these elements, in the same method. Most of those were relaxed by a learned potential and then loosely by DFT, which in a few left the potential's cell as it was.", "In our tests the cohesive energies of 22 transition metals missed by 0.4 eV per atom on average, and a compound carries its elements' errors in proportion.", "The states at the Fermi level are averaged over about 0.1 eV.", "A label such as Hf1 counts that element's sites, in the structure's order.", "The formation energy is relative to hcp Hf, fcc Rh and fcc Pt."], "values": {"formation_energy_eV_per_atom": -1.06, "energy_above_hull_meV_per_atom": 23, "cohesive_energy_eV_per_atom": 7.02, "band_gap_eV": 0.0, "states_at_fermi_level_per_eV_per_atom": 0.43, "unenhanced_sommerfeld_coefficient_mJ_per_K2_per_mol_of_atoms": 1.01, "density_g_per_cm3": 14.98, "volume_Å3_per_atom": 18.15, "magnetic_order": "none", "formation_energy_with_spin_orbit_eV_per_atom": -1.065, "band_gap_with_spin_orbit_eV": 0.0, "states_at_fermi_level_with_spin_orbit_per_eV_per_atom": 0.42, "dimensions_of_bonding": 3, "is_polar": false, "nearest_neighbours_Å": {"Hf–Pt": 2.72, "Hf–Rh": 2.75}, "neighbours": {"Hf1": "2 Pt at 2.74 Å, 6 Rh (4 at 2.75 and 2 at 2.87 Å) and 6 Hf (2 at 3.15, 2 at 3.38 and 2 at 3.50 Å)", "Hf2": "5 Pt (1 at 2.72 and 4 at 2.80 Å), 2 Rh at 3.20 Å and 8 Hf (2 at 3.38, 2 at 3.50 and 4 at 3.52 Å)", "Rh": "8 Hf (4 at 2.75, 2 at 2.87 and 2 at 3.20 Å), 2 Pt at 3.03 Å and 2 Rh at 3.07 Å", "Pt": "7 Hf (1 at 2.72, 2 at 2.74 and 4 at 2.80 Å) and 2 Rh at 3.03 Å"}, "shortest_distances_of_other_pairs_Å": {"Pt–Pt": 3.5}, "lowest_mixture_of_other_formulas": [{"formula": "HfPt", "space_group": "Cmcm", "share_of_atoms": 0.5, "formation_energy_eV_per_atom": -1.221, "structure_is_from": "the Materials Project"}, {"formula": "HfRh", "space_group": "Cmcm", "share_of_atoms": 0.5, "formation_energy_eV_per_atom": -0.946, "structure_is_by_analogy": true}], "energy_above_that_mixture_meV_per_atom": 23}, "structure": {"cell": {"a": 3.497, "b": 19.564, "c": 4.245}, "sites": [["Hf", "4c", 0, 0.0596, 0.25], ["Hf", "4c", 0, 0.806, 0.25], ["Rh", "4c", 0, 0.4433, 0.25], ["Pt", "4c", 0, 0.6671, 0.25]], "relaxed_in": "r²SCAN", "before_relaxation": {"source": "a calculated one from the Open Quantum Materials Database", "space_group": "Cmcm", "cell": {"a": 3.462, "b": 19.602, "c": 4.291}, "sites": [["Hf", "4c", 0, 0.0596, 0.25], ["Hf", "4c", 0, 0.8061, 0.25], ["Rh", "4c", 0, 0.4427, 0.25], ["Pt", "4c", 0, 0.6678, 0.25]]}}, "notes_on_the_results": {"notes": ["Another structure of this formula, one built by analogy with a form of RhPtSn₂, in space group Pmc2_1, lies 7 meV per atom above the crystal.", "No lower state came from starting with parallel or opposed spins."]}, "run_times": {"relaxation_and_ground_state": ["The learned potential PET-MAD, first guess at the structure, which DFT may not use (8 atoms): 12 s on 4 vCPUs (AMD EPYC).", "r²SCAN single point, 8 runs (8 atoms): from 17 s (240 k-points, light settings) to 65 s (640 k-points) on 4 vCPUs (Intel Xeon), summing to 4.7 min.", "r²SCAN single point, 4 runs (16 atoms, spin-polarised, light settings): from 11 s to 57 s (both of those: 120 k-points) on 16 vCPUs, summing to 2.1 min.", "r²SCAN relaxation, 2 runs (8 atoms): 14 s (336 k-points, 5 steps) and 21 s (640 k-points, 4 steps) on 16 vCPUs (Intel Xeon).", "r²SCAN single point with band energies (8 atoms, 384 k-points, bands at 280 k-points): 8 s on 16 vCPUs (AMD EPYC).", "r²SCAN single point with density of states (8 atoms, 189 k-points, 1,512-point k-mesh for the density of states): 10 s on 16 vCPUs (Intel Xeon).", "r²SCAN+SOC single point with density of states (8 atoms, 189 k-points, 1,512-point k-mesh for the density of states): 55 s on 16 vCPUs (Intel Xeon).", "Together these used 83 vCPU-minutes."]}}